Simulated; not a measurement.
{"material": "Fm-3m NdTe(100) on P6₃/mmc Nb₂GaC(0001)", "family": "joints between two conductors", "design": {"substrate": "Nb2GaC", "film": "NdTe", "fit": 1}, "method": "One abrupt interface between two stoichiometric slabs in vacuum, at 0 K, with the film strained to the substrate. Indices are on the axes of each space group's standard setting. Each crystal was relaxed beforehand in r²SCAN+rVV10 in VASP. The learned potential PET-MAD ranked its faces and endings, and with D3 chose the arrangement, and but for magnetic metals and some other magnets set the film's thinning and inner displacements and each slab's far face, which DFT holds as they are. r²SCAN+rVV10 in our DFT code (PAW, 480 eV, dipole correction) relaxed up to 6 Å on each side of the interface, and the same atoms of each slab alone, for up to three pairs of endings. The values are those of the pair with the highest work of separation less the cost of its two cuts, which is the potential's less what the bare slabs gain in DFT.", "check_against_measurements": {"summary": "The works were compared with published values for 30 pairs. The 6 pairs of solid elements, whose values rest on estimated surface energies, were 0.27 J/m² off (root mean square), but the 24 of a metal on a carbide, nitride or boride, mostly measured as liquid drops and then raised by 28% (the median by which the solid metals' calculated surface energies exceed their liquids' measured surface tensions), were 1.3 J/m² too high on average, and their differences hardly beat predicting none (1.15 against 1.26 J/m²). The work functions of 41 faces, nearly all of elements, were 0.31 eV off, and 0.11 eV too low on average. Works between other compounds, and the distance, are unchecked. About a fifth of the library was added after this comparison: most of its magnets, ordered alloys and semimetals, every crystal of over 24 atoms, and those with Pr, Nd or a noble gas.", "properties": {"work of separation": {"bar": "missed, with an error in a change of 1.18 J/m², against a bar of 0.45 and 1.44 for predicting no change", "least_change_taken_as_resolved": "1.45 J/m²"}, "contact potential": {"bar": "missed, with an error in a change of 0.41 eV, against a bar of 0.30 and 0.82 for predicting no change", "least_change_taken_as_resolved": "0.45 eV"}}}, "warnings": ["The 4f electrons of Nd are held in the core, as for a trivalent atom, by pslibrary's PAW files with an added f projector that was set by agreement with VASP.", "Nothing tests how far the two crystals would react in time, or whether this interface could be grown. Other faces, endings or oxygen contents can give very different values."], "substrate": {"formula": "Nb2GaC", "space_group": "P6_3/mmc", "lattice_lengths_A": [3.126, 3.126, 13.54], "face": "(0001)", "cells_in_the_ending": 1, "outer_planes_before_relaxing": "Nb, C at 1.2 Å, Nb at 2.5 Å", "on_the_relaxed_bare_face": "each element's outermost atom lies at a depth of 0.0 Å for Nb, 1.1 Å for C and 4.6 Å for Ga", "bare_work_function_eV": 4.77}, "film": {"formula": "NdTe", "space_group": "Fm-3m", "lattice_lengths_A": [6.339, 6.339, 6.339], "face": "(100)", "cells_in_the_ending": 1, "outer_planes_before_relaxing": "NdTe, NdTe at 3.2 Å", "on_the_relaxed_bare_face": "each element's outermost atom lies at a depth of 0.0 Å for Te and 0.5 Å for Nd", "note": "The lattice lengths are the unstrained crystal's, and the bare levels the strained film's.", "bare_work_function_eV": 2.98}, "fit": "5 cells of NdTe(100) on 12 of Nb₂GaC(0001), with [001] along [11-20], in 101.6 Å² and 136 atoms; the film is strained by +2.5% and −1.4% in the plane and +0.1% along its normal", "values": {"work_of_separation_J_per_m2": 2.25, "shortest_distance_across_A": 2.83, "contact_potential_eV": -1.79}, "standard_errors": {}, "definitions": {"work_of_separation_J_per_m2": "The energy to part the interface into two relaxed slabs, with the film still strained.", "shortest_distance_across_A": "The shortest distance between an atom of the substrate and one of the film.", "contact_potential_eV": "The film's work function less the substrate's, on the bare faces that join."}, "search": ["the learned potential PET-MAD, with D3's dispersion, relaxed 32 placings of 2 pairs of endings, and has a work of separation of 2.20 J/m² for this one", "Nb₂GaC ends, before relaxing and in one cell of its face, in Nb, C at 1.2 Å, Nb at 2.5 Å", "NdTe ends, before relaxing and in one cell of its face, in NdTe, NdTe at 3.2 Å", "the potential has no spin, and was given La in place of Nd"], "other_endings": ["in the same DFT with Nb₂GaC ending in Ga, Nb at 2.2 Å, which ranks 0.47 J/m² behind: contact potential −1.40 eV and work of separation 1.73 J/m², with a bare work function of 4.38 eV for Nb₂GaC and Nd–Ga nearest across (its joined cell's furthest atom, of Ga, moved 1.14 Å)"], "bonding": "shortest distance across 2.83 Å (Te–Nb, the film's atom first); contacts within 1.17 times their covalent radii and 0.7 Å of both atoms' shortest: Te–Nb 11.8 per nm² at 2.83–3.51 Å, Nd–Nb 9.8 per nm² at 2.91–3.54 Å", "structure": {"cell_A": [[6.252, 0.0, 0.0], [-3.126, 16.244, 0.0], [0.0, 0.0, 38.4]], "symbols": "Ga Nb C Nb Ga Nb C Nb Ga Nb C Nb Ga Nb C Nb Ga Nb C Nb Ga Nb C Nb Ga Nb C Nb Ga Nb C Nb Ga Nb C Nb Ga Nb C Nb Ga Nb C Nb Ga Nb C Nb Ga Nb C Nb Ga Nb C Nb Ga Nb C Nb Ga Nb C Nb Ga Nb C Nb Ga Nb C Nb Ga Nb C Nb Ga Nb C Nb Ga Nb C Nb Ga Nb C Nb Ga Nb C Nb Ga Nb C Nb Nd Te Nd Te Nd Te Nd Te Nd Te Nd Te Nd Te Nd Te Nd Te Nd Te Nd Te Nd Te Nd Te Nd Te Nd Te Nd Te Nd Te Nd Te Nd Te Nd Te", "substrate_atoms": 96, "positions_from_the_learned_potential_A": [[0.0, 1.8, 7.22], [1.56, 0.9, 9.32], [3.12, 16.24, 10.55], [-0.0, 1.8, 11.77], [1.56, 0.9, 13.94], [-0.01, 1.79, 16.09], [-3.1, 16.22, 17.37], [1.56, 0.96, 18.53], [3.13, 1.8, 7.22], [4.69, 0.9, 9.32], [-0.0, 16.24, 10.55], [3.12, 1.8, 11.77], [4.69, 0.9, 13.94], [3.13, 1.79, 16.1], [3.13, 0.01, 17.37], [4.72, 0.92, 18.55], [1.57, 4.51, 7.22], [3.12, 3.61, 9.32], [1.56, 2.71, 10.55], [1.56, 4.51, 11.77], [3.13, 3.61, 13.94], [1.56, 4.51, 16.07], [1.55, 2.71, 17.28], [3.08, 3.62, 18.52], [0.0, 7.22, 7.22], [1.56, 6.32, 9.32], [-0.0, 5.41, 10.55], [-0.0, 7.22, 11.77], [1.56, 6.32, 13.94], [-0.03, 7.22, 16.07], [-0.07, 5.41, 17.28], [1.55, 6.31, 18.34], [-1.56, 9.92, 7.22], [-0.0, 9.02, 9.32], [4.69, 8.12, 10.55], [-1.57, 9.93, 11.77], [-0.0, 9.02, 13.94], [-1.56, 9.93, 16.1], [4.67, 8.1, 17.32], [0.01, 8.98, 18.52], [4.69, 4.51, 7.22], [-0.0, 3.61, 9.32], [4.69, 2.71, 10.55], [4.69, 4.51, 11.77], [-0.0, 3.61, 13.94], [4.68, 4.51, 16.07], [4.68, 2.72, 17.31], [0.01, 3.63, 18.51], [3.13, 7.22, 7.22], [4.69, 6.32, 9.32], [3.12, 5.41, 10.55], [3.12, 7.22, 11.77], [4.69, 6.32, 13.94], [3.14, 7.22, 16.07], [3.17, 5.41, 17.28], [4.67, 6.31, 18.65], [1.57, 9.92, 7.22], [3.12, 9.02, 9.32], [1.56, 8.12, 10.55], [1.56, 9.93, 11.77], [3.13, 9.02, 13.94], [1.57, 9.95, 16.07], [1.55, 8.15, 17.25], [3.09, 8.99, 18.53], [0.0, 12.63, 7.22], [1.56, 11.73, 9.32], [-0.0, 10.83, 10.55], [-0.0, 12.63, 11.77], [1.56, 11.73, 13.94], [0.0, 12.65, 16.13], [-0.0, 10.81, 17.32], [1.55, 11.68, 18.53], [-1.56, 15.34, 7.22], [-0.0, 14.44, 9.32], [-1.57, 13.54, 10.55], [-1.57, 15.34, 11.77], [-0.0, 14.44, 13.94], [-1.55, 15.33, 16.13], [-1.54, 13.55, 17.4], [0.03, 14.49, 18.62], [3.13, 12.63, 7.22], [-1.57, 11.73, 9.32], [3.12, 10.83, 10.55], [3.12, 12.63, 11.77], [-1.56, 11.73, 13.94], [3.14, 12.65, 16.13], [3.14, 10.82, 17.34], [-1.53, 11.71, 18.56], [1.57, 15.34, 7.22], [3.12, 14.44, 9.32], [1.56, 13.54, 10.55], [1.56, 15.34, 11.77], [3.13, 14.44, 13.94], [1.58, 15.34, 16.13], [1.56, 13.53, 17.37], [3.15, 14.4, 18.62], [1.31, 3.05, 30.72], [4.43, 3.05, 31.18], [4.44, 3.04, 27.82], [1.31, 3.04, 27.64], [1.34, 2.99, 24.36], [4.46, 3.01, 24.6], [4.6, 3.03, 21.42], [1.48, 2.95, 20.92], [1.31, 9.55, 30.72], [-1.82, 9.55, 31.18], [-1.82, 9.54, 27.82], [1.31, 9.54, 27.64], [1.31, 9.56, 24.35], [-1.82, 9.53, 24.6], [-1.68, 9.48, 21.41], [1.46, 9.67, 20.9], [4.43, 6.3, 30.72], [1.31, 6.3, 31.18], [1.31, 6.29, 27.82], [4.44, 6.29, 27.64], [4.51, 6.26, 24.55], [1.38, 6.28, 24.41], [1.52, 6.3, 21.07], [4.64, 6.26, 21.49], [1.31, 16.04, 30.72], [-1.82, 16.04, 31.18], [-1.82, 16.04, 27.82], [1.31, 16.04, 27.64], [1.23, 16.01, 24.36], [-1.89, 16.02, 24.63], [-2.02, 15.98, 21.47], [1.11, 15.97, 21.07], [-1.82, 12.8, 30.72], [1.31, 12.79, 31.18], [1.31, 12.79, 27.82], [-1.81, 12.79, 27.64], [-1.94, 12.78, 24.36], [1.21, 12.77, 24.64], [0.98, 12.83, 21.5], [-2.15, 12.8, 21.11]], "relaxed_positions_A": [[0.0, 1.8, 7.22], [1.56, 0.9, 9.32], [3.12, 16.24, 10.55], [-0.0, 1.8, 11.77], [1.56, 0.9, 13.94], [-0.01, 1.79, 16.09], [-3.11, 16.24, 17.38], [1.56, 0.96, 18.54], [3.13, 1.8, 7.22], [4.69, 0.9, 9.32], [-0.0, 16.24, 10.55], [3.12, 1.8, 11.77], [4.69, 0.9, 13.94], [3.14, 1.79, 16.09], [3.13, 0.02, 17.38], [4.72, 0.94, 18.54], [1.57, 4.51, 7.22], [3.12, 3.61, 9.32], [1.56, 2.71, 10.55], [1.56, 4.51, 11.77], [3.13, 3.61, 13.94], [1.55, 4.5, 16.05], [1.55, 2.71, 17.28], [3.08, 3.62, 18.51], [0.0, 7.22, 7.22], [1.56, 6.32, 9.32], [-0.0, 5.41, 10.55], [-0.0, 7.22, 11.77], [1.56, 6.32, 13.94], [-0.03, 7.22, 16.07], [-0.05, 5.41, 17.28], [1.55, 6.3, 18.34], [-1.56, 9.92, 7.22], [-0.0, 9.02, 9.32], [4.69, 8.12, 10.55], [-1.57, 9.93, 11.77], [0.0, 9.02, 13.94], [-1.56, 9.93, 16.12], [4.68, 8.1, 17.34], [0.01, 8.97, 18.53], [4.69, 4.51, 7.22], [-0.0, 3.61, 9.32], [4.69, 2.71, 10.55], [4.69, 4.51, 11.77], [0.0, 3.61, 13.94], [4.68, 4.51, 16.09], [4.68, 2.72, 17.34], [0.02, 3.64, 18.52], [3.13, 7.22, 7.22], [4.69, 6.32, 9.32], [3.12, 5.41, 10.55], [3.12, 7.22, 11.77], [4.69, 6.32, 13.94], [3.14, 7.22, 16.07], [3.16, 5.41, 17.29], [4.68, 6.31, 18.63], [1.57, 9.92, 7.22], [3.12, 9.02, 9.32], [1.56, 8.12, 10.55], [1.56, 9.93, 11.77], [3.13, 9.02, 13.94], [1.56, 9.94, 16.09], [1.56, 8.14, 17.26], [3.09, 8.99, 18.53], [0.0, 12.63, 7.22], [1.56, 11.73, 9.32], [-0.0, 10.83, 10.55], [-0.0, 12.63, 11.77], [1.56, 11.73, 13.94], [-0.0, 12.65, 16.15], [0.01, 10.82, 17.36], [1.57, 11.69, 18.56], [-1.56, 15.34, 7.22], [-0.0, 14.44, 9.32], [-1.57, 13.54, 10.55], [-1.57, 15.34, 11.77], [0.0, 14.44, 13.94], [-1.56, 15.33, 16.15], [-1.56, 13.56, 17.43], [0.03, 14.48, 18.62], [3.13, 12.63, 7.22], [-1.57, 11.73, 9.32], [3.12, 10.83, 10.55], [3.12, 12.63, 11.77], [-1.56, 11.73, 13.94], [3.13, 12.65, 16.14], [3.14, 10.81, 17.36], [-1.54, 11.71, 18.56], [1.57, 15.34, 7.22], [3.12, 14.44, 9.32], [1.56, 13.54, 10.55], [1.56, 15.34, 11.77], [3.13, 14.44, 13.94], [1.57, 15.34, 16.13], [1.56, 13.52, 17.39], [3.11, 14.41, 18.63], [1.28, 3.05, 30.64], [4.41, 3.05, 31.09], [4.41, 3.04, 27.74], [1.29, 3.04, 27.55], [1.32, 3.0, 24.24], [4.44, 3.02, 24.55], [4.6, 3.09, 21.38], [1.47, 2.93, 20.96], [1.28, 9.55, 30.64], [-1.84, 9.55, 31.09], [-1.84, 9.54, 27.74], [1.29, 9.54, 27.55], [1.31, 9.6, 24.24], [-1.83, 9.56, 24.55], [-1.67, 9.57, 21.37], [1.46, 9.66, 20.96], [4.41, 6.3, 30.64], [1.28, 6.3, 31.09], [1.29, 6.29, 27.74], [4.41, 6.29, 27.55], [4.46, 6.29, 24.47], [1.34, 6.3, 24.46], [1.45, 6.34, 21.25], [4.58, 6.31, 21.46], [1.28, 16.05, 30.64], [-1.84, 16.05, 31.09], [-1.84, 16.04, 27.74], [1.29, 16.04, 27.55], [1.23, 16.0, 24.25], [-1.89, 16.04, 24.6], [-2.01, 15.94, 21.48], [1.12, 15.96, 21.08], [-1.84, 12.8, 30.64], [1.28, 12.8, 31.09], [1.29, 12.79, 27.74], [-1.84, 12.79, 27.55], [-1.91, 12.82, 24.26], [1.22, 12.79, 24.6], [0.94, 12.85, 21.49], [-2.17, 12.82, 21.11]], "largest_force_eV_per_A": 0.04}, "run_times": ["structure search with the learned potential PET-MAD and D3 (136 atoms): 157 s on 16 vCPUs (AMD EPYC).", "r²SCAN+rVV10 relaxation of a slab in our DFT code, 5 runs (40 to 136 atoms): 47 to 708 s each on 16 vCPUs (AMD EPYC).", "r²SCAN+rVV10 single point of a slab in our DFT code, 5 runs (40 to 136 atoms): 24 to 347 s each on 16 vCPUs (AMD EPYC, Intel Xeon)."]}